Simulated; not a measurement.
{"formula": "Rb5IBr4", "space_group": "Immm", "property": "Bader charges", "method": {"name": "r²SCAN+rVV10, with Bader's analysis of the density", "program": "our DFT code", "known_error": "In our tests on over 100 crystals, our DFT code's and VASP's mean charges of an element differed by 0.01 e in the median, and by about 0.3 e at most, in perchlorates, where our DFT code's match a calculation with all the electrons."}, "notes": ["A Bader charge is not an oxidation state: in a salt it's usually smaller, and in an alloy it also counts how the atoms share the space.", "Our own script averages the atoms' charges, and gives any maximum of the density on a bond between two like atoms of a non-metal or metalloid to those atoms.", "The values leave out spin–orbit coupling.", "The remaining notes are on the crystal's structure and ground state.", "The gap of a halide in r²SCAN+rVV10 is typically 25 to 35% too narrow, by our tests.", "With spin–orbit coupling a gap in r²SCAN+rVV10 is usually too narrow, so it needn't be nearer the real one than the gap without."], "structure": {"cell": {"a": 4.901, "b": 6.959, "c": 24.534}, "sites": [["Rb", "2a", 0, 0, 0], ["Rb", "4i", 0, 0, 0.1981], ["Rb", "4i", 0, 0, 0.3923], ["I", "2d", 0.5, 0, 0.5], ["Br", "4j", 0.5, 0, 0.1005], ["Br", "4j", 0.5, 0, 0.2959]], "relaxed_in": "r²SCAN+rVV10", "starting_structure": "a calculated one from the Alexandria database"}, "values": {"mean_charges_e": {"Rb": 0.83, "I": -0.81, "Br": -0.84}, "mean_basin_volumes_Å3": {"Rb": 30.0, "I": 60.8, "Br": 49.8}}, "ground_state": {"method": "r²SCAN+rVV10", "program": "our DFT code", "energy_above_hull_meV_per_atom": 9, "magnetic_order": "none"}, "notes_on_the_results": {"notes": ["The basins leave out 2% of the cell, where the density is under 0.001 electrons per bohr³."]}, "run_times": {"this_property": ["Our DFT code, r²SCAN+rVV10 single point with Bader charges (10 atoms, 96 k-points): 27 s on 4 vCPUs (Intel Xeon)."]}}